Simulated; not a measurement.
{"formula": "Ag2Ga2TeSe3", "space_group": "C2", "property": "point defect", "of": {"defect": "Se on Te's site"}, "method": {"name": "r²SCAN+rVV10 supercell at one k-point, searched from several starting structures in PBEsol, corrected for its size, and set against HSE06's band edges", "program": "VASP 6.6.1, with our DFT code for the band edges and the permittivity, and pydefect 0.10.1 for the correction", "known_error": "This sort of defect wasn't checked systematically, but donors' levels deeper than 0.1 eV were 0.4 eV from measured ones on average, and anion vacancies' 0.6 eV; formation energies were 0.5 eV off for Schottky and Frenkel pairs, nearly all in halides, and a like calculation of neutral oxygen vacancies was 0.8 eV off."}, "notes": ["Charges from +2 to −2 were calculated, in a supercell of 48 atoms whose images lie 11.1 Å apart. There, at one mean-value k-point, away from Γ, VASP relaxed twelve defect structures with PBEsol, and then, with r²SCAN+rVV10, the best at each charge that the defect held. A relaxation stops, often at its first step in the second functional, once it is predicted to gain under 4 meV more in the first or 8 meV in the second, and that gain is counted. One that runs out of steps may have up to 50 meV left. The size correction (after Kumagai and Oba) uses a static permittivity of 10.8 to 11.1 by axis.", "An electron that might trap itself beside it wasn't sought. Only the nearest neighbours are listed, so longer bonds may be left out.", "The remaining notes are on the crystal's structure and ground state.", "r²SCAN+rVV10 puts Cu's and Ag's filled d levels too high, so such a compound's gap is typically 0.6 to 1.1 eV too narrow, and can close."], "values": {"host_band_gap_eV": 1.37, "stable_charges": [0], "transition_levels": [], "formation_energy_with_fermi_level_at_valence_band_top_eV": {"0": -0.04}, "formation_energy_with_fermi_level_in_mid_gap_eV": -0.04, "growth_for_these_energies": {"favours_the_defect": "most", "chemical_potentials_from_elements_at_0_K_eV": {"Se": -0.4, "Te": 0.0}, "in_equilibrium_with": ["the phases into which the crystal would decompose, in its place", "solid AgGaSe₂ from the Materials Project"]}, "opposite_growth": {"chemical_potentials_from_elements_at_0_K_eV": {"Se": -0.43, "Te": 0.0}, "in_equilibrium_with": ["the phases into which the crystal would decompose, in its place", "solid AgGaTe₂ from the Materials Project"], "adds_to_formation_energy_eV": 0.03}}, "structure": {"cell": {"a": 12.629, "b": 6.01, "c": 6.144, "beta": 117.71}, "sites": [["Ag", "4c", 0.1343, 0, 0.8754], ["Ga", "4c", 0.1276, 0.4748, 0.3867], ["Te", "2a", 0, 0.7146, 0], ["Se", "2b", 0, 0.2561, 0.5], ["Se", "4c", 0.251, 0.2306, 0.286]], "relaxed_in": "r²SCAN+rVV10", "starting_structure": "a calculated one from the Materials Project"}, "ground_state": {"method": "r²SCAN+rVV10", "program": "our DFT code", "energy_above_hull_meV_per_atom": 12, "magnetic_order": "none"}, "notes_on_the_results": {"notes": ["Aligned by the mean electrostatic potential, HSE06's valence-band top lies 0.32 eV below r²SCAN+rVV10's, and its conduction-band bottom 0.25 eV above r²SCAN+rVV10's, whose gap is 0.79 eV with the supercell's settings. These values leave out spin–orbit coupling, which narrows the ground state's gap by 0.07 eV. Unless it is said below, a deep level stays put while those edges move, so its depth changes by that edge's shift.", "The defect is neutral at every Fermi level, with no level in the gap.", "At a charge of 0, it has 2 Ga at 2.44 Å and 2 Ag at 2.65 Å, where Te had 2 Ga at 2.60 Å and 2 Ag at 2.76 Å.", "These energies put the crystal 12 meV per atom above its competing phases of other formulas, which is within the functional's error, so it is taken as level with them, which narrows the chemical potentials' range or fixes them.", "When neutral it costs about nothing, so it mixes freely with the host."]}, "run_times": {"this_property": ["Our DFT code, r²SCAN single point, 2 runs (8 atoms): 11 s (48 k-points) and 19 s (200 k-points) on 4 vCPUs.", "Our DFT code, r²SCAN single point with band energies, 3 runs (8 atoms): from 8 s (120 k-points, bands at 5 k-points) to 81 s (120 k-points, bands at 194 k-points) on 4 vCPUs, summing to 1.7 min.", "Our DFT code, HSE06 single point with band energies (8 atoms, 75 k-points, bands at 2 k-points): 1.7 min on 16 vCPUs (AMD EPYC).", "Our DFT code, r²SCAN DFPT Γ-point phonons, permittivity and Born charges with their ground state (8 atoms, 120 k-points, 7×7×7 k-mesh for the density and further k-points of its own for the field's response): 2.9 min on 16 vCPUs (AMD EPYC).", "pydefect, finite-size charge corrections, 11 runs: 2 s each on 4 vCPUs (Intel Xeon), summing to 22 s.", "Its runs, timed or not, include those on the perfect crystal, and any on an element, but not those behind its hull of competing phases."]}}